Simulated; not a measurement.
{"material": "YPt₂ on AlN(000-1)", "family": "contacts to nitride semiconductors", "design": {"semiconductor": "AlN", "face": "(000-1)", "contact": "YPt2"}, "name": "YPt₂ on AlN(000-1)", "semiconductor": "AlN", "semiconductor_face": "(000-1)", "contact": "YPt2", "contact_structure": "relaxed from COD 2310882", "contact_space_group": "Fd-3m", "spin": "none, so any magnetic order is left out", "terminating_element": null, "segregated_element": null, "method": "Periodic cells of alternating semiconductor and contact, each with two interfaces and its own orientation of the contact, which takes the strain. The learned potential PET-MAD chose each cell's endings and arrangement. Our DFT code then relaxed all but the semiconductor's middle in r²SCAN (PAW, 480 eV). A barrier joins r²SCAN's Fermi level to the bulk's HSE06 band edges through the electrostatic potential in that middle, with spin–orbit coupling in the valence edge. It is the named face's, and the interface energy is the mean of that face's and the opposite one's. The interface energy is against the bulk semiconductor and the strained contact, whose strain energy is the learned potential's, at the chemical potentials given, which are in the middle of any range that is left free, and against the pure element for any added atoms. That with no reservoir has each cell at the potentials that favour it least, of those that the two crystals allow. A relaxation has settled once its forces are under 0.12 eV/Å and the next step promises under 0.03 eV, or once they are under 0.35 eV/Å and two steps have gained under 0.03 eV.", "check_against_measurements": {"summary": "This method failed its comparison with measurements on such contacts. Against published electron barriers of 13 contacts on GaN and AlN, it was 1.16 eV off (root mean square), though studies of n-type and p-type layers differ by more than that among themselves. Within one study, the difference between two contacts was 1.00 eV off, which is worse than the 0.42 eV of predicting none. AlGaN₂, BN, most compounds and interface energies are unchecked. That comparison came before the search was made to favour stoichiometric faces, and a rerun of most of its cases was still worse than predicting none. The calculated gaps of GaN and AlN are 3.15 and 5.61 eV, against a measured 3.43 (Liu et al., MRS Proceedings) and 6.02 (Physical Review B 82, 075208, 2010). So these values are this method's, and aren't known to be a real contact's.", "properties": {}}, "notes": ["with one cell, the barrier is that of the arrangement found, and another search could give a different one", "on this polar face the barrier is rough, as the potential's slope in the semiconductor's middle is followed in a straight line to the face", "every interface is clean and at 0 K; the search lets the outer 3 to 4 Å of each crystal mix, which for a reactive metal can take up most or all of the contact, as that may be only 11 Å thick", "the search is short and can miss the lowest arrangement, and the barriers have no image lowering or band bending", "the k-mesh is shifted to leave out the zone's centre, so states at a band's very edge aren't sampled; a negative barrier means that the Fermi level lies in the band, and its size is rough", "VASP supplied the band edges' small steps from the k-mesh to the true extrema, and the spin–orbit shift", "in choosing the cells, any more or less N than a stoichiometric face has was priced at whichever end of the semiconductor's range of chemical potentials favours it least", "the search could add or remove outer atoms, so the element that meets the contact needn't be the one that usually ends this face"], "electron_barrier_eV": 1.74, "hole_barrier_eV": 3.87, "hse06_band_gap_eV": 5.61, "interface_energy_J_per_m2": 1.67, "interface_energy_with_no_reservoir_J_per_m2": 1.96, "values_are": "means over the cells", "cells_without_a_result": 0, "barrier_standard_error_eV": 0.27, "barrier_standard_error_is": "from the 0.27 eV by which such a contact's cells usually scatter", "chemical_potentials_against_the_elements_eV": {"Al": -1.63, "N": -1.63, "Y": -1.78, "Pt": -0.89}, "cells": [{"contact_face": "(111)", "contact_strains_percent": [-0.5, -0.5], "area_angstrom2": 25.1, "formula": "Al27N27Pt11Y6", "electron_barrier_eV": 1.74, "hole_barrier_eV": 3.87, "interface_energy_J_per_m2": 1.67, "rough_electron_barrier_at_the_opposite_face_eV": 3.05, "k_mesh": [6, 6, 1], "largest_force_eV_per_angstrom": 0.112, "relaxation_settled": true, "thickest_mixed_layer_angstrom": 0.0, "contact_atoms": 17, "contact_atoms_over_3.6_angstrom_from_the_semiconductors": 12, "structure_from_the_learned_potential": {"lattice_angstrom": [[4.659, 2.69, 0.0], [-4.659, 2.69, 0.0], [-0.794, 0.901, 35.689]], "species": ["Y", "Pt", "Y", "Pt", "Pt", "Pt", "Al", "Al", "Al", "N", "N", "N", "Al", "Al", "Al", "N", "N", "N", "Al", "Al", "Al", "N", "N", "N", "Al", "Al", "Al", "N", "N", "N", "Al", "Al", "Al", "N", "N", "N", "Al", "Al", "Al", "N", "N", "N", "Al", "Al", "Al", "N", "N", "N", "Al", "Al", "Al", "N", "N", "N", "Al", "Al", "Al", "N", "N", "N", "Y", "Y", "Pt", "Pt", "Pt", "Y", "Pt", "Y", "Pt", "Pt", "Pt"], "cartesian_positions_angstrom": [[0.815, 0.936, -15.314], [-0.798, 3.498, -14.834], [2.4, 3.628, -13.844], [0.081, 4.984, -12.742], [-2.272, 3.636, -12.582], [0.115, 2.285, -12.56], [1.518, 2.634, -10.306], [-1.529, 2.715, -10.28], [0.026, 0.027, -10.268], [3.078, 3.584, -9.751], [0.015, 3.598, -9.657], [-3.088, 3.576, -9.617], [3.097, 3.586, -7.78], [0.004, 3.588, -7.742], [-3.101, 3.586, -7.721], [-0.012, 0.005, -7.182], [-1.546, 2.679, -7.177], [1.558, 2.696, -7.172], [-1.549, 2.685, -5.266], [-0.005, 0.002, -5.269], [1.556, 2.693, -5.264], [1.553, 0.895, -4.69], [-1.553, 0.896, -4.679], [0.0, 3.587, -4.686], [1.553, 0.897, -2.781], [-1.553, 0.897, -2.781], [0.0, 3.586, -2.781], [-1.553, 2.69, -2.193], [0.0, 0.0, -2.193], [1.553, 2.69, -2.193], [-1.553, 2.69, -0.294], [0.0, 0.0, -0.294], [1.553, 2.69, -0.294], [1.553, 0.897, 0.294], [-1.553, 0.897, 0.294], [0.0, 3.586, 0.294], [1.553, 0.897, 2.193], [-1.553, 0.897, 2.193], [0.0, 3.586, 2.193], [-1.553, 2.69, 2.781], [0.0, 0.0, 2.781], [1.553, 2.69, 2.781], [-1.551, 2.69, 4.669], [0.001, 0.001, 4.669], [1.554, 2.69, 4.669], [1.554, 0.895, 5.285], [-1.554, 0.896, 5.285], [0.001, 3.588, 5.285], [3.1, 3.586, 7.162], [0.002, 3.592, 7.162], [-3.103, 3.582, 7.162], [1.546, 2.681, 7.789], [-0.003, 0.011, 7.789], [-1.541, 2.687, 7.789], [-1.489, 2.7, 9.657], [1.532, 2.63, 9.657], [-0.04, 0.05, 9.657], [3.053, 3.564, 10.357], [0.007, 3.644, 10.355], [-3.059, 3.551, 10.358], [1.553, 4.478, 11.893], [-1.553, 4.476, 12.585], [0.608, 0.385, 14.241], [0.888, 3.007, 14.21], [-1.527, 1.947, 14.242], [3.094, 1.793, 15.933], [-3.141, 1.741, 16.447], [-0.007, 1.801, 17.101], [-2.32, 3.185, 18.576], [2.336, 3.195, 18.725], [0.015, 4.533, 18.705]]}, "structure_relaxed_in_r2scan": {"lattice_angstrom": [[4.659, 2.69, 0.0], [-4.659, 2.69, 0.0], [-0.722, 0.838, 35.7]], "species": ["Y", "Pt", "Y", "Pt", "Pt", "Pt", "Al", "Al", "Al", "N", "N", "N", "Al", "Al", "Al", "N", "N", "N", "Al", "Al", "Al", "N", "N", "N", "Al", "Al", "Al", "N", "N", "N", "Al", "Al", "Al", "N", "N", "N", "Al", "Al", "Al", "N", "N", "N", "Al", "Al", "Al", "N", "N", "N", "Al", "Al", "Al", "N", "N", "N", "Al", "Al", "Al", "N", "N", "N", "Y", "Y", "Pt", "Pt", "Pt", "Y", "Pt", "Y", "Pt", "Pt", "Pt"], "cartesian_positions_angstrom": [[0.753, 0.98, -15.354], [-0.866, 3.52, -14.81], [2.342, 3.664, -13.854], [0.021, 5.029, -12.752], [-2.332, 3.665, -12.565], [0.062, 2.323, -12.564], [1.515, 2.632, -10.33], [-1.527, 2.714, -10.305], [0.019, 0.024, -10.279], [3.074, 3.585, -9.739], [0.016, 3.601, -9.652], [-3.093, 3.57, -9.616], [3.096, 3.585, -7.8], [0.004, 3.587, -7.76], [-3.1, 3.585, -7.74], [-0.012, 0.004, -7.175], [-1.547, 2.678, -7.172], [1.558, 2.695, -7.168], [-1.551, 2.684, -5.275], [-0.005, 0.001, -5.276], [1.556, 2.694, -5.273], [1.553, 0.896, -4.68], [-1.552, 0.896, -4.67], [-0.001, 3.587, -4.677], [1.553, 0.897, -2.781], [-1.553, 0.897, -2.781], [0.0, 3.586, -2.781], [-1.553, 2.69, -2.193], [0.0, 0.0, -2.193], [1.553, 2.69, -2.193], [-1.553, 2.69, -0.294], [0.0, 0.0, -0.294], [1.553, 2.69, -0.294], [1.553, 0.897, 0.294], [-1.553, 0.897, 0.294], [0.0, 3.586, 0.294], [1.553, 0.897, 2.193], [-1.553, 0.897, 2.193], [0.0, 3.586, 2.193], [-1.553, 2.69, 2.781], [0.0, 0.0, 2.781], [1.553, 2.69, 2.781], [-1.553, 2.69, 4.677], [0.0, 0.0, 4.677], [1.553, 2.69, 4.677], [1.554, 0.896, 5.27], [-1.554, 0.896, 5.27], [0.0, 3.588, 5.27], [3.1, 3.587, 7.165], [0.003, 3.592, 7.166], [-3.103, 3.582, 7.165], [1.546, 2.682, 7.758], [-0.004, 0.012, 7.758], [-1.542, 2.689, 7.758], [-1.496, 2.706, 9.651], [1.537, 2.633, 9.65], [-0.042, 0.043, 9.651], [3.055, 3.576, 10.303], [0.015, 3.638, 10.301], [-3.07, 3.549, 10.303], [1.554, 4.483, 11.913], [-1.556, 4.481, 12.709], [0.644, 0.402, 14.253], [0.847, 3.019, 14.206], [-1.522, 1.906, 14.239], [3.082, 1.789, 15.967], [-3.134, 1.705, 16.454], [-0.026, 1.794, 17.117], [-2.374, 3.199, 18.581], [2.372, 3.21, 18.763], [-0.002, 4.472, 18.699]]}}], "notes_on_the_results": {"notes": ["the search could add or remove atoms at the chemical potentials given, as if from a reservoir, and the interface energy includes what that gained; had the two crystals been their only source, with pure elements left over, the same cells would give 1.96 J/m², or less if those elements reacted in turn"]}, "run_times": ["structure search with the learned potential PET-MAD (71 atoms): 296 s on 16 vCPUs (Intel Xeon).", "r²SCAN relaxation in our DFT code (71 atoms): 174 s on 16 vCPUs (Intel Xeon).", "r²SCAN single point in our DFT code (71 atoms): 104 s on 16 vCPUs (AMD EPYC)."]}